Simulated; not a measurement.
{"formula": "InAlSb2", "space_group": "R3m", "property": "point defect", "of": {"defect": "interstitial Al"}, "method": {"name": "HSE06 supercell at one k-point, with the atoms held where r²SCAN+rVV10 left them after a search in PBEsol, and corrected for its size", "program": "VASP 6.6.1, with our DFT code for the band gap and the permittivities, and pydefect 0.10.1 for the correction", "known_error": "This sort of defect wasn't checked systematically, but donors' levels deeper than 0.1 eV were 0.3 eV from measured ones on average, and anion vacancies' 0.5 eV."}, "notes": ["Charges from +3 to +1 were calculated, in a supercell of 48 atoms whose images lie 11.9 Å apart. There, at one mean-value k-point, away from Γ, VASP relaxed 18 defect structures with PBEsol, and then, with r²SCAN+rVV10, the best at each charge that the defect held. A relaxation stops, often at its first step in the second functional, once it is predicted to gain under 4 meV more in the first or 8 meV in the second, and that gain is counted. One that runs out of steps may have up to 50 meV left. The size correction (after Kumagai and Oba) uses a static permittivity of 13.6 to 13.7 by axis.", "Only its likeliest places were calculated, so a lower one may have been missed. Only the nearest neighbours are listed, so longer bonds may be left out.", "A shallow level's depth isn't the hybrid's own, since the model takes its mass and permittivity from the study in r²SCAN.", "Each charge's spin was chosen at a k-point that splits degenerate levels, and in PBEsol unless another came close there, so a higher one may be the true one.", "The remaining notes are on the crystal's structure and ground state.", "Without spin–orbit coupling, a narrow gap in r²SCAN+rVV10 of a compound of Sb, Te, Hg or Tl can be too wide as well as too narrow.", "With spin–orbit coupling a gap in r²SCAN+rVV10 is usually too narrow, so it needn't be nearer the real one than the gap without."], "values": {"host_band_gap_eV": 1.16, "stable_charges": [1, 0], "further_charges_may_be_stable": true, "transition_levels": [{"charges": "+1/0", "above_valence_band_eV": 1.16, "below_conduction_band_eV": 0.0, "kind": "shallow donor"}]}, "structure": {"cell": {"a": 4.48, "c": 21.959}, "sites": [["In", "3a", 0, 0, 0], ["Al", "3a", 0, 0, 0.4989], ["Sb", "3a", 0, 0, 0.1285], ["Sb", "3a", 0, 0, 0.6199]], "relaxed_in": "r²SCAN+rVV10", "starting_structure": "a calculated one from the Alexandria database"}, "ground_state": {"method": "r²SCAN+rVV10", "program": "our DFT code", "energy_above_hull_meV_per_atom": 15, "magnetic_order": "none"}, "notes_on_the_results": {"notes": ["VASP then ran HSE06 on three of the defect's structures and on the perfect cell, with the atoms held. Those are the states that were stable in r²SCAN or might become so, and the hybrid hasn't tested any other charge. The valence-band top is the perfect cell's highest level, moved by r²SCAN's step from its k-point to the true top, and the gap of 1.2 eV is HSE06's by our DFT code. These values leave out spin–orbit coupling, which narrows the ground state's gap by 0.22 eV.", "As the Fermi level rises through the gap, the defect's charge goes from +1 to 0. (+1/0) is shallow: no supercell had that charge, and a hydrogen-like model with a calculated band mass of 0.1 free-electron masses binds it by under 0.01 eV. No negative state was found to be stable in the gap.", "Counting from the valence-band top, the study from r²SCAN+rVV10's energies, in the same gap, has (+1/0) shallow, under 0.01 eV from the conduction-band bottom by a hydrogen-like model.", "At a charge of +1, it has 4 Sb at 2.66 to 2.75 Å and 1 In at 2.92 Å, and one In atom has moved 2.8 Å away from it.", "No run was made at a charge of 0, so a deeper state there isn't ruled out. No run was made at a negative charge, since the search stops where PBEsol shows no level of the defect's own for more electrons, so such a state isn't ruled out. At charges of +3 and +1, eight of the structures began with this Al exchanged with a nearby In, or in a further void, between cations. Low-lying results were relaxed at neighbouring charges too. The promising ones were relaxed with r²SCAN+rVV10 too, and were to count only where they lay over 0.05 eV below the best other structure. In VASP's runs with r²SCAN+rVV10, those led to a lower structure than the rest of the search did, by 0.71 eV at +1. At +1 this Al has taken the place of one In, and lies 0.16 Å from that site. So the defect is there really Al on In's site, with an interstitial In 2.92 Å away. At +1 that In has 4 Al at 2.87 to 2.92 Å and 6 Sb at 3.09 to 3.19 Å. No barrier between the forms was calculated, so a higher one may persist, with other levels. With a shallow or a trapped carrier, the defect keeps the form that it has at the charge which binds that carrier. The distortions that might trap a carrier at +1 were sought only on the Al and the atoms nearest it, which needn't include the displaced In. Once this Al has the site of one In, and that atom lies about 4.9 Å away or more, the two are taken as separate defects, and aren't counted here. Those may together cost less.", "The remaining notes are on the crystal's structure and ground state.", "The crystal lies 15 meV per atom above another structure of this formula, one from Alexandria in space group I-42d."]}, "run_times": {"this_property": ["Our DFT code, r²SCAN single point, 2 runs (4 atoms): 4 s (108 k-points) and 7 s (338 k-points) on 4 vCPUs (AMD EPYC).", "Our DFT code, r²SCAN single point with band energies, 3 runs (4 atoms, 196 k-points): from 6 s (bands at 3 k-points) to 10 s (bands at 98 k-points) on 4 vCPUs (AMD EPYC), summing to 25 s.", "Our DFT code, HSE06 single point (4 atoms, 108 k-points): 15 s on 16 vCPUs (AMD EPYC).", "Our DFT code, r²SCAN DFPT Γ-point phonons, permittivity and Born charges with their ground state (4 atoms, 196 k-points, 9×9×9 k-mesh for the density and further k-points of its own for the field's response): 57 s on 16 vCPUs (AMD EPYC).", "pydefect, finite-size charge corrections, 26 runs: 2 to 4 s each on 4 vCPUs, summing to 70 s.", "Its runs, timed or not, include those on the perfect crystal, and the semilocal search for the defect's structures."]}}